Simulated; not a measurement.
{"formula": "PbSe2", "space_group": "Pa-3", "property": "point defect", "of": {"defect": "F on Se's site"}, "method": {"name": "r²SCAN+rVV10 supercell at one k-point, searched from several starting structures in PBEsol, corrected for its size, and set against HSE06's band edges", "program": "VASP 6.6.1, with our DFT code for the band edges and the permittivity, and pydefect 0.10.1 for the correction"}, "notes": ["Charges from +3 to −1 were calculated, in a supercell of 48 atoms whose images lie 12.4 Å apart. There, at one mean-value k-point, away from Γ, VASP relaxed twelve defect structures with PBEsol, and then, with r²SCAN+rVV10, the best at each charge that the defect held. A relaxation stops, often at its first step in the second functional, once it is predicted to gain under 4 meV more in the first or 8 meV in the second, and that gain is counted. One that runs out of steps may have up to 50 meV left. The size correction (after Kumagai and Oba) uses a static permittivity of 24.", "Only the nearest neighbours are listed, so longer bonds may be left out.", "The remaining notes are on the crystal's structure and ground state.", "The ground state's two gaps alone don't show whether spin–orbit coupling has inverted the bands.", "Without spin–orbit coupling, the gap in r²SCAN+rVV10 of a compound of Pb, Bi or Po can be far wider than the real one, as it is in PbTe and Bi₂Te₃.", "With spin–orbit coupling a gap in r²SCAN+rVV10 is usually too narrow, unless the bands are inverted, so it needn't be nearer the real one than the gap without."], "caution": "Some of these results are doubtful; see the notes after them.", "values": {"host_band_gap_eV": 0.92, "stable_charges": null, "transition_levels": [{"charges": "0/-1", "above_valence_band_eV": null, "below_conduction_band_eV": null}], "formation_energy_with_fermi_level_at_valence_band_top_eV": {"0": null, "-1": -0.14}, "formation_energy_with_fermi_level_in_mid_gap_eV": null, "growth_for_these_energies": {"favours_the_defect": "most", "chemical_potentials_from_elements_at_0_K_eV": {"F": -3.22, "Se": 0.0}, "in_equilibrium_with": ["the phases into which the crystal would decompose, in its place", "elemental Se", "solid PbSe from the Materials Project", "solid PbF₂ from the Materials Project"]}}, "structure": {"cell": {"a": 7.179}, "sites": [["Pb", "4a", 0, 0, 0], ["Se", "8c", 0.4048, 0.4048, 0.4048]], "relaxed_in": "r²SCAN+rVV10", "starting_structure": "a calculated one from the Open Quantum Materials Database"}, "ground_state": {"method": "r²SCAN+rVV10", "program": "our DFT code", "energy_above_hull_meV_per_atom": 67, "magnetic_order": "none"}, "repeats": [{"of": "the study of a defect", "report": ["Where the record gives no value, any figure that this repeat has for it isn't a value either.", "With r²SCAN+rVV10, our DFT code recomputed the charge states that are stable or nearly so, on VASP's structures, with its own PAW files and elemental energies. The conditions of growth, the permittivity and HSE06's shift of the band edges weren't recomputed. Our DFT code's orbitals weren't examined, so VASP's runs decide which states count, and which of them move with a band edge. VASP's values are in brackets. Counting from the valence-band top, it has (0/−1) shallow, under 0.01 eV from the valence-band top by a hydrogen-like model (shallow, under 0.01 eV from the valence-band top by a hydrogen-like model). The defect's formation energy in mid-gap is −0.52 eV (−0.59 eV). A shallow level comes from our DFT code's own mass, but the search for a deeper state wasn't repeated.", "VASP finds no donor level, and the states that our DFT code repeated give none. A shallow level is a hydrogen-like estimate from our DFT code's own mass, and the search for a deeper state wasn't repeated.", "The repeat doesn't remove any doubt that the notes give."], "run_times": {"this_calculation": ["Our DFT code, r²SCAN+rVV10 single point, 2 runs (48 atoms, 1 k-point): 32 s and 38 s (charged cell) on 4 vCPUs (AMD EPYC).", "pydefect, finite-size charge corrections: 3 s on 4 vCPUs (AMD EPYC).", "Our DFT code, r²SCAN+rVV10 single point with band energies, 2 runs (12 atoms, 54 k-points): 12 s (bands at 4 k-points) and 20 s (bands at 26 k-points) on 4 vCPUs (AMD EPYC).", "Together these used 7.0 vCPU-minutes."]}}], "notes_on_the_results": {"notes": ["Its formation energy is below zero at every Fermi level, so either the crystal takes up this defect in bulk, or a competing phase that would limit it isn't listed.", "Aligned by the mean electrostatic potential, HSE06's valence-band top lies 0.11 eV below r²SCAN+rVV10's, and its conduction-band bottom 0.26 eV above r²SCAN+rVV10's, whose gap is 0.54 eV with the supercell's settings. These values leave out spin–orbit coupling, which narrows the ground state's gap by 0.44 eV. Unless it is said below, a deep level stays put while those edges move, so its depth changes by that edge's shift.", "At a charge of −1, it has 3 Pb at 2.48 to 2.52 Å, where Se had 1 Se at 2.37 Å (of which 1 Se is now 3.46 Å away), and lies 1.2 Å off the site.", "These energies put the crystal 67 meV per atom above its competing phases of other formulas, so it is taken as level with them, which narrows the chemical potentials' range or fixes them.", "By a count of its electrons it could be a donor, but no run at a positive charge gave a state that is counted. r²SCAN's valence band lies above HSE06's, and may cover a donor level. So any level near that band may be wrong, and a positive charge may be stable. The hole at a charge of 0 may then be deep, so that charge's energy and levels aren't settled. That charge may be the lowest in mid-gap, so the energy there isn't settled.", "These numbers aren't settled, and are only for information. The charges that came out stable are 0 and −1. With the Fermi level at the valence-band top, the formation energy came out at −0.14 eV at a charge of 0. Counted from the valence-band top, the runs put the level (0/−1) at 0.01 eV. In mid-gap the formation energy came out at −0.59 eV.", "F₂ is taken as no richer than at 1000 K and 1 bar, and all else is at 0 K. No growth is in equilibrium with so unstable a crystal. Its own atoms' chemical potentials are on average 0.07 eV higher than those that are used, and one element's may be many times that, which would shift the formation energies, but not the levels.", "The remaining notes are on the crystal's structure and ground state.", "Another structure of this formula, one from the Materials Project in space group I4/mcm, lies 37 meV per atom below the crystal."], "on_the_method": {"known_error": "Twenty donors' levels were 0.15 eV from measured ones on average, but the seven deeper than 0.1 eV were 0.4 off and the worst 1.4; formation energies were 0.5 eV off for Schottky and Frenkel pairs, nearly all in halides, and a like calculation of neutral oxygen vacancies was 0.8 eV off."}}, "run_times": {"this_property": ["Our DFT code, r²SCAN single point, 2 runs (12 atoms): 8 s (32 k-points) and 10 s (108 k-points) on 4 vCPUs (AMD EPYC).", "Our DFT code, r²SCAN single point with band energies, 3 runs (12 atoms, 54 k-points): from 10 s (bands at 7 k-points) to 17 s (bands at 36 k-points) on 4 vCPUs (AMD EPYC), summing to 40 s.", "Our DFT code, HSE06 single point with band energies (12 atoms, 54 k-points, bands at 2 k-points): 82 s on 16 vCPUs (AMD EPYC).", "Our DFT code, r²SCAN single point with band energies (12 atoms, 54 k-points, bands at 4 k-points): 8 s on 4 vCPUs (AMD EPYC).", "Our DFT code, r²SCAN DFPT Γ-point phonons, permittivity and Born charges with their ground state (12 atoms, 54 k-points, 6×6×6 k-mesh for the density and further k-points of its own for the field's response): 64 s on 16 vCPUs (AMD EPYC).", "pydefect, finite-size charge corrections, 11 runs: 2 to 3 s each on 4 vCPUs, summing to 26 s.", "Its runs, timed or not, include those on the perfect crystal, and any on an element, but not those behind its hull of competing phases."]}}